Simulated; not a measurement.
{"formula": "Rb3Li2ZnF9", "space_group": "P-3m1", "property": "magnetic ground state among collinear orders", "method": {"name": "r²SCAN", "program": "dft", "known_error": "On oxides and halides that come out as metals without a U in our tests, it told rightly whether a magnet has a net moment or is an antiferromagnet in 25 of 44, and gave moments to 32 of 38 that have no magnetic order. Its competing phases and elements may have used any of our builds. Put on one zero, their energies agreed within 0.13 meV per atom in nine of ten, but about one magnetic run in fifty ended in another state."}, "notes": ["The moments are spins alone, and a site's is that within a sphere whose radius is about 0.4 of its atom's shortest bond.", "A label such as F1 counts that element's sites, in the structure's order.", "Without a U, r²SCAN can turn an insulating oxide or halide with moments into a metal.", "r²SCAN can give a metal moments that are too large, or that the real one lacks, and can choose the wrong order."], "caution": "Some of these results are doubtful; see the notes after them.", "structure": {"cell": {"a": 5.844, "c": 7.181}, "sites": [["Rb", "1a", 0, 0, 0], ["Rb", "2d", "1/3", "2/3", 0.327], ["Li", "2d", "1/3", "2/3", 0.8854], ["Zn", "1b", 0, 0, 0.5], ["F", "3e", 0.5, 0, 0], ["F", "6i", 0.1539, 0.8461, 0.6529]], "relaxed_in": "r²SCAN", "starting_structure": "a calculated one from the Alexandria database"}, "values": {"magnetic_order": "ferromagnetic", "kind_of_order_is_decided_in_this_method": true, "net_moment_μB_per_formula_unit": 2.0, "magnetisation_T": 0.11, "site_moments_μB": {"Zn": 0.37, "F1": 0.12, "F2": 0.21}, "spin_polarisation_at_fermi_level_percent": -100, "whole_band_gap_of_the_insulating_spin_eV": 7.99, "list_of_orders": [{"order": "parallel spins", "energy_meV_per_magnetic_atom": 0}, {"order": "spins opposed in 1/3 of the Zn–Zn pairs at 5.84 Å and none at 7.18 Å", "energy_meV_per_magnetic_atom": 11.6}, {"order": "spins opposed in 2/3 of the Zn–Zn pairs at 5.84 Å and none at 7.18 Å", "energy_meV_per_magnetic_atom": 19.9}, {"order": "spins opposed in 2/3 of the Zn–Zn pairs at 5.84 Å and all at 7.18 Å", "energy_meV_per_magnetic_atom": 21}]}, "ground_state": {"method": "r²SCAN", "program": "dft", "energy_above_hull_meV_per_atom": 36}, "notes_on_the_results": {"notes": ["By their coarse meshes of k-points, the list's energies can be several meV off.", "The polarisation is averaged over about 0.1 eV, and is negative since it favours the minority spin.", "This is the lowest state found from eight collinear starts. The list's distances and energies, per Zn, are from rougher runs with fewer k-points, on the structure relaxed from parallel spins. With the two compared states relaxed and with the full k-points, the best other state of short period (spins opposed in 2/3 of the pairs at 5.84 Å and none at 7.18 Å) lies 16.0 meV per Zn higher. An order that turns over less often, as with two layers up and two down, or unevenly, as with one spin in four, lies closer to parallel spins, at +11.7 meV per Zn with the full k-points, but isn't counted as the best other state. The list leaves out further states, from +30 up.", "The Zn ions lie on a symmetry axis and, by a rough count from the net moment, may have their d level partly filled. Uniform strains that split it led to no clearly lower state, but no run started from a Jahn–Teller distortion that alternates from ion to ion. So r²SCAN could have missed a gap that needs such a distortion, or an order of the orbitals or charges.", "The ground state's Fermi level lies about 0.3 eV below a gap of about 7.4 eV, with 2 holes between them for every 15 atoms. It is a half-metal, with its gap in the majority spin."]}}